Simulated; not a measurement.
{"formula": "NaNpI4", "space_group": "C2/m", "property": "orbital make-up of the electronic states", "method": {"name": "r²SCAN+rVV10, with Löwdin's projections of the states", "program": "our DFT code", "known_error": "In our tests on 61 crystals, our DFT code and VASP agreed within 0.05 eV on a centre and 1 point on a share nine times in ten, but another choice of orbitals often changes a share by 10 to 60% of itself, and typically moves a centre by 0.1 eV, or by 0.3 for an early metal's d and 0.7 for a metal's p."}, "notes": ["Our DFT code projects the states on free atoms' orbitals, made orthogonal by Löwdin's method, and our own script averages over energy, so counts and shares are approximate.", "A shell's centre is the mean energy of the middle 80% of its filled states, over all its element's atoms, and its marks are the means around their 10% and 90% points. Its count includes its share of the bonds, so a formally empty shell has one too.", "Energies are from the valence-band top, and states are counted down to −12 eV, or −17 for Np 6d and I 5p. A shell may have gaps between its marks, so its centre is a mean and needn't be a level. Weight in a distant band can pull a mark far out, and the centre too.", "In reality the 5f states of Np are much changed by spin–orbit coupling and by correlation, which are left out, so their figures are only a rough guide.", "The shares of the highest filled and the lowest empty state are means over any states that are degenerate with them. Those within 0.3 eV can differ, since a flatter band nearby can outweigh that state.", "The rest of the states lies in shells that aren't named, such as most elements' outer s, or in no orbital, as between the atoms. Most metals' empty p shells aren't projected on, so their neighbours' counts and shares take in part of that weight.", "The d shell of Np is wide enough to take in part of the neighbours' states, so its weight in the filled states can be too high.", "These states are calculated without spin–orbit coupling, which would split I 5p.", "The remaining notes are on the crystal's structure and ground state.", "A partly filled 5f shell has several states in r²SCAN, and a calculation can end in one that is up to 0.1 eV per atom above the lowest, with another gap and another ranking of the magnetic orders.", "The ground state's moments on neptunium are the spins alone, without the orbital moments that spin–orbit coupling brings. The real moments on neptunium, and their order, may be quite different, or they may vanish.", "r²SCAN puts the filled 5f levels of neptunium too high and the empty ones too low, so the real gap may be much wider than r²SCAN's, as it was by 1.5 to 2 eV in our tests of three dioxides.", "With spin–orbit coupling a gap in r²SCAN+rVV10 is usually too narrow, so it needn't be nearer the real one than the gap without.", "r²SCAN+rVV10 can choose the wrong magnetic order, or give one to a crystal that really has none."], "caution": "The crystal's structure or ground state is in some doubt; see the notes after the results.", "values": {"filled_shells": {"Np 6d": {"electrons_per_atom": 1.9, "centre_eV": null, "lower_mark_eV": null, "upper_mark_eV": -1.9}, "Np 5f": {"electrons_per_atom": 4.2, "centre_eV": -0.47, "lower_mark_eV": -1.7, "upper_mark_eV": -0.1}, "I 5p": {"electrons_per_atom": 5.3, "centre_eV": -2.29, "lower_mark_eV": -3.4, "upper_mark_eV": -1.3}}, "shares_within_0.3_eV_of_the_valence_band_top_percent": {"Np 5f": 81, "I 5p": 18, "Np 6d": 1, "the rest": 1}, "shares_within_0.3_eV_of_the_conduction_band_bottom_percent": {"Np 5f": 90, "Np 6d": 5, "I 5p": 3, "the rest": 2}, "shares_of_the_highest_filled_state_percent": {"Np 5f": 67, "I 5p": 32, "the rest": 1}, "shares_of_the_lowest_empty_state_percent": {"Np 5f": 97, "I 5p": 1, "the rest": 1}, "other_spins_edge_below_the_valence_band_top_eV": 0.96, "other_spins_edge_above_the_conduction_band_bottom_eV": 0.71, "top_and_bottom_have_opposite_spins": false}, "structure": {"cell": {"a": 15.88, "b": 4.537, "c": 7.765, "beta": 118.83}, "sites": [["Na", "2a", 0, 0, 0], ["Np", "2d", 0, 0.5, 0.5], ["I", "4i", 0.1312, 0, 0.4734], ["I", "4i", 0.3752, 0, 0.0507]], "relaxed_in": "r²SCAN+rVV10", "starting_structure": "a calculated one from the Alexandria database"}, "ground_state": {"method": "r²SCAN+rVV10", "program": "our DFT code", "energy_above_hull_meV_per_atom": 43, "magnetic_order": "ferromagnetic", "kind_of_order_is_decided_in_this_method": false}, "notes_on_the_results": {"notes": ["Part of Np 6d lies far down, among the s bands, which pull its lower mark down to −12.4 eV, and can pull its centre too, which comes out at −3.80 eV, so neither is given as a value.", "The remaining notes are on the crystal's structure and ground state.", "The magnetic order is undecided, since the lowest states are too close to rank with confidence."]}, "run_times": {"this_property": ["Our DFT code, r²SCAN+rVV10 single point with density of states (6 atoms, 144 k-points, 1,352-point k-mesh for the density of states, spin-polarised): 2.9 min on 16 vCPUs (Intel Xeon)."]}}